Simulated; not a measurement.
{"formula": "NiCu5In2", "space_group": "P4/mmm", "property": "electric field gradients and quadrupole couplings", "method": {"name": "r²SCAN", "program": "our DFT code", "known_error": "In our tests on 74 crystals, 83 quadrupole couplings of various elements lay typically 10% from the measured ones, and within 25% four times in five, though small ones can be far off."}, "notes": ["The gradients are for atoms at rest. Vzz is the tensor's principal value of largest size. A coupling is the size of eQVzz/h, for the isotope's tabulated quadrupole moment Q (Stone, IAEA, INDC(NDS)-0833, 2021). A site's number counts its element's sites in the structure's order.", "Spin–orbit coupling is left out, which can move the gradients at and beside In. In our tests it moved some heavy elements' by next to nothing, and Bi's in Bi₂Se₃ by over half.", "The gradient at Ni is less sure than the known error says. In our repeats of gradients over 0.3 × 10²¹ V/m² that passed our other checks, our DFT code's and VASP's sizes differed by over a quarter at 17 of 48 sites of Ni and 12 of 44 of Ir, against 4% of all others.", "At Ni, In1 and In2, a coarser mesh of k-points may change the gradient by up to a quarter, or by 0.04 × 10²¹ V/m² where it is small."], "caution": "Some of these results are doubtful; see the notes after them.", "values": {"sites": {"Ni": {"Vzz_1e21_V_per_m2": -2.83, "asymmetry": 0.0, "isotope": "61Ni", "quadrupole_coupling_size_MHz": 11.1, "highest_NQR_line_MHz": 5.55}, "Cu1": {"Vzz_1e21_V_per_m2": -2.18, "asymmetry": 0.0, "Vzz_axis": "along c", "isotope": "63Cu", "quadrupole_coupling_size_MHz": 11.6, "highest_NQR_line_MHz": 5.8}, "Cu2": {"Vzz_1e21_V_per_m2": -1.0, "asymmetry": 0.59, "Vzz_axis": "at right angles to c", "isotope": "63Cu", "quadrupole_coupling_size_MHz": 5.34, "highest_NQR_line_MHz": 2.82}, "In1": {"Vzz_1e21_V_per_m2": -0.74, "asymmetry": 0.0, "isotope": "115In", "quadrupole_coupling_size_MHz": 13.8, "highest_NQR_line_MHz": 2.31}, "In2": {"Vzz_1e21_V_per_m2": 2.69, "asymmetry": 0.0, "isotope": "115In", "quadrupole_coupling_size_MHz": 50.2, "highest_NQR_line_MHz": 8.36}}}, "structure": {"cell": {"a": 3.774, "c": 7.631}, "sites": [["Ni", "1a", 0, 0, 0], ["Cu", "1d", 0.5, 0.5, 0.5], ["Cu", "4i", 0, 0.5, 0.2484], ["In", "1b", 0, 0, 0.5], ["In", "1c", 0.5, 0.5, 0]], "relaxed_in": "r²SCAN", "starting_structure": "a calculated one from the Open Quantum Materials Database"}, "ground_state": {"method": "r²SCAN", "program": "our DFT code", "energy_above_hull_meV_per_atom": 82, "magnetic_order": "none"}, "notes_on_the_results": {"notes": ["At Cu2, a coarser mesh of k-points changes the gradient by 5%.", "By Löwdin's projections, Cu1's d orbitals hold 9.78 electrons, and dxy + dx²−y² − (dxz + dyz)/2 − dz² is −0.04, with z along the axis of Vzz; Cu2's d orbitals hold 9.77 electrons, and dxy + dx²−y² − (dxz + dyz)/2 − dz² is −0.01, with z along the axis of Vzz. These counts move charge from anions to cations, so they compare only between sites with like neighbours, and to about 0.03 electron. A positive imbalance makes Vzz more positive, but uneven p orbitals, which aren't counted, often outweigh it.", "The remaining notes are on the crystal's structure and ground state.", "The crystal's relaxation moved far from the starting structure."]}, "run_times": {"this_property": ["Our DFT code, r²SCAN single point with electric field gradients (8 atoms, 3,584 k-points): 15 s on 16 vCPUs (AMD EPYC).", "Our DFT code, r²SCAN single point with electric field gradients (8 atoms, 1,690 k-points): 59 s on 4 vCPUs (Intel Xeon).", "Our DFT code, r²SCAN single point (8 atoms, 810 k-points): 43 s on 4 vCPUs (Intel Xeon).", "Together these used 11 vCPU-minutes."]}}